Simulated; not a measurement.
{"formula": "Sr2Ru3O10", "space_group": "P-1", "property": "surface energy and work function", "of": {"face": "(2 0 1)", "terminations": ["RuO6 (out of Ru2O10), with O at 0.18 Å beneath it as cut", "RuO4 (out of Ru2O10), with O at 0.17 Å beneath it as cut"]}, "method": {"name": "r²SCAN on a slab", "program": "dft", "known_error": "In our r²SCAN tests on four faces of Fe and Ni, work functions were 0.25 to 1.0 eV too low, and Fe's mean surface energy matched measurement; other magnets' are untested."}, "notes": ["The slab was started in the crystal's magnetic order, and no other was tried at the face.", "The surface stress is rough: in our test on one face of a metal, it went from 0.8 to 1.9 N/m with the mesh and the thickness.", "The moments are sizes, for each element's outermost atoms, however deep those lie. Each is within a sphere whose radius is about 0.4 of its atom's shortest bond, so a change in that bond at the face changes the value by that alone.", "The cut isn't flat, but goes round some atoms.", "The cut breaks 24.7 Sr–O (2.50 to 3.04 Å) and 4.6 Ru–O (1.91 to 1.93 Å) bonds per nm², for the two new faces together.", "The slab's two sides differ, so its energy and stress are their means, and any pair of numbers is in the order of the terminations.", "The slab is bare and stoichiometric. A learned potential (PET-OMat) chose its cut and starting positions, from which r²SCAN relaxed it, with its middle held. A reconstruction may have been missed, and no other thickness was tried.", "The remaining notes are on the crystal's structure and ground state.", "r²SCAN can choose the wrong magnetic order, or give one to a crystal that really has none."], "caution": "Some of these results are doubtful; see the notes after them.", "values": {"mean_surface_energy_J_per_m2": 1.03, "work_function_eV": [5.4, 5.13], "mean_tensile_surface_stress_averaged_over_directions_N_per_m": 0.8, "outer_atoms_move_out_from_slab_middle_A": [{"O": {"least": -0.41, "greatest": 0.03}, "Ru": -0.23}, {"O": {"least": -0.03, "greatest": 0.13}, "Ru": -0.17}], "moment_within_spheres_of_topmost_atoms_μB": [{"Ru": 0.82, "O": 0.18}, {"Ru": 0.21, "O": 0.02}], "their_moment_within_spheres_in_the_crystal_μB": [{"Ru": 1.12, "O": 0.07}, {"Ru": 1.12, "O": 0.14}]}, "structure": {"cell": {"a": 5.69, "b": 7.698, "c": 9.467, "alpha": 69.17, "beta": 73.08, "gamma": 89.65}, "sites": [["Sr", "2i", 0.1117, 0.7286, 0.2799], ["Sr", "2i", 0.2124, 0.3031, 0.0789], ["Ru", "2i", 0.2641, 0.0022, 0.4993], ["Ru", "2i", 0.3165, 0.9743, 0.8676], ["Ru", "2i", 0.4098, 0.5181, 0.6687], ["O", "1a", 0, 0, 0], ["O", "1d", 0.5, 0, 0], ["O", "2i", 0.0139, 0.1659, 0.4668], ["O", "2i", 0.1217, 0.5369, 0.7961], ["O", "2i", 0.1485, 0.9702, 0.721], ["O", "2i", 0.2798, 0.721, 0.9685], ["O", "2i", 0.2841, 0.5067, 0.5036], ["O", "2i", 0.36, 0.0271, 0.2772], ["O", "2i", 0.3601, 0.2571, 0.7726], ["O", "2i", 0.3705, 0.4599, 0.2363], ["O", "2i", 0.4774, 0.8, 0.5481]], "relaxed_in": "r²SCAN", "starting_structure": "a calculated one from the Alexandria database", "slab": {"atoms": 120, "thickness_A": 11.4, "surface_cell": {"a": 7.7, "b": 16.86, "gamma": 86.6}}}, "ground_state": {"method": "r²SCAN", "program": "dft", "energy_above_hull_meV_per_atom": 47, "magnetic_order": "antiferromagnetic"}, "notes_on_the_results": {"notes": ["Relaxing forms new Ru–O bonds of 1.85 Å in place of severed ones.", "It moves O atoms by up to 1.5 Å, so the values are of a face that has rearranged, and may no longer end as it was cut.", "The remaining notes are on the crystal's structure and ground state.", "The crystal's relaxation began in space group C2/m with 30 atoms in the primitive cell, and didn't keep that symmetry.", "Without a U, the gap in r²SCAN of a compound with moments on an open d shell can be several times too narrow.", "The ground state leaves out spin–orbit coupling, which is strong on Ru, and can change or remove the moments, and with them the order and any gap."]}, "run_times": {"this_property": ["The learned potential PET-OMat, first guess at the structure, which DFT may not use (30 atoms): 11 s on 4 vCPUs (Intel Xeon).", "The learned potential PET-OMat, screening and relaxations of candidate slabs, 5 runs: from 11 s (at most 96 atoms) to 8.5 min (at most 96 atoms, 12 faces) on 16 vCPUs (Intel Xeon), summing to 22 min.", "r²SCAN relaxation in a fixed cell, 3 runs (spin-polarised, cell with vacuum): from 4.3 min (60 atoms, 28 k-points, 9 steps) to 14 min (120 atoms, 15 k-points, 11 steps) on 16 vCPUs, summing to 26 min.", "r²SCAN single point, 5 runs (spin-polarised): from 3.8 min (60 atoms, 60 k-points, cell with vacuum) to 9.8 min (30 atoms, 736 k-points) on 16 vCPUs, summing to 30 min.", "r²SCAN single point (120 atoms, 32 k-points, spin-polarised, cell with vacuum): 17 min on 32 vCPUs (Intel Xeon).", "r²SCAN relaxation in a fixed cell, with its SCF unconverged, 2 runs (120 atoms, 15 k-points, spin-polarised, cell with vacuum): 2.1 to 4.9 h each on 32 vCPUs (Intel Xeon).", "r²SCAN relaxation in a fixed cell, out of memory (120 atoms, 15 k-points, spin-polarised, cell with vacuum): 3 s on 32 vCPUs (AMD EPYC).", "Together these used 254 vCPU-hours.", "These runs were for 4 cuts of its faces together."]}}